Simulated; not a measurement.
{"material": "amorphous Sb₅₅Te₄₅", "family": "selector and phase-change alloys", "design": {"base": "Sb", "second": "Te", "second_percent": 45, "third": null, "third_percent": 0, "fourth": null, "fourth_percent": 0}, "nominal_atomic_percent": {"Sb": 55.0, "Te": 45.0}, "method": "One cell of this glass, which learned potentials quenched from the melt and DFT then relaxed. One cell's values scatter about the glass's. The melts were cooled under a load, which was chosen to bring six trial glasses near their measured densities. So fast a quench leaves more disorder than a real glass has, and the composition may really crystallise or unmix. VASP then calculated the cells in r²SCAN+rVV10 at one k-point, without spin. A cell counts as relaxed if no force is over 0.15 eV/Å. A learned potential proposes how the ions follow a strain or a field, and directions in which it slides are pinned. That can leave one cell's modulus a fifth too high. The moduli are Voigt's averages, an upper bound. Neighbours are counted within 0.4 Å of the sum of their covalent radii but not across four-membered rings, and their means are over the atoms. The mean bond length averages each kind of bond's median. The formation energy is from the elements' crystals and molecules, whose runs had their own cutoff and k-meshes, with no correction. The electrons' responses are plain r²SCAN's. The spectrum is of independent electrons on a finer mesh, with the empty bands raised by HSE06's shift. Tauc's line is fitted where α is 100,000 to 400,000 per cm. The index is at 1550 nm, from that spectrum alone. The index leaves out the defects' absorption, below the Tauc gap or under 0.25 eV in r²SCAN. A nearly gapless cell's index can be a fifth from the others'.", "check_against_measurements": {"summary": "Against measurements on chalcogenide films and glasses, this method's mean error, and its root-mean-square error in a change, were: density 3% low and 4% (32 cases, and 1 with no value); Young's modulus 14% low and 20% (32 cases); index 7% high and 11% (18 cases); dielectric constant κ 4% high and 24% (8 cases, and 2 with no value); Tauc gap 22% low and 29% (27 cases). Over amorphous materials of all sorts, they were 1% high and 2% for 50 bond lengths, and 1% high and 13% for 53 coordination numbers. Between like materials the Tauc gap did no better than predicting no change. There were too few cases to judge dielectric constant κ. No formation energy or thermal conductivity was compared.", "properties": {"density": {"bar": "met", "least_change_taken_as_resolved": "10%"}, "Young's modulus": {"bar": "missed, with an error in a change of 20%, against a bar of 13% and 44% for predicting no change", "least_change_taken_as_resolved": "22%"}, "refractive index": {"bar": "missed, with an error in a change of 11%, against a bar of 3.5% and 22% for predicting no change", "least_change_taken_as_resolved": "13%"}, "mean bond length": {"bar": "missed, with an error in a change of 2.7% among films, against a bar of 2% and 22% for predicting no change", "least_change_taken_as_resolved": "4%"}, "mean coordination number": {"bar": "missed, with an error in a change of 13% (15% among films), against a bar of 10% and 69% for predicting no change", "least_change_taken_as_resolved": "17%"}}, "failed": {"Tauc gap, between like materials": "an error in a change of 29%, against a bar of 9% and 24% for predicting no change"}}, "atoms_in_the_cell": {"Sb": 54, "Te": 44}, "density_g_per_cm3": 6.058, "youngs_modulus_gpa": 30.034, "mean_coordination": 2.898, "mean_bond_length_angstrom": 2.931, "formation_energy_ev_per_atom": 0.036, "refractive_index": 6.231, "tauc_gap_ev": 0.275, "bulk_modulus_gpa": 19.779, "shear_modulus_gpa": 12.043, "hse06_gap_between_levels_at_gamma_ev": 0.565, "failures": ["It gave no response to a field. The electrons didn't reach self-consistency."], "structure_from_the_learned_potential": {"cubic_cell_side_angstrom": 14.73, "positions_angstrom": {"Sb": [[11.478, 14.146, 6.078], [10.107, 14.108, 11.158], [10.3, 1.659, 7.659], [0.02, 6.714, 11.537], [8.368, 3.047, 11.97], [12.53, 6.694, 7.515], [3.646, 5.757, 13.793], [8.181, 12.841, 7.633], [6.976, 0.051, 13.833], [13.906, 0.676, 7.199], [7.85, 11.086, 2.087], [0.291, 0.934, 11.506], [4.294, 0.494, 7.012], [9.45, 12.448, 4.126], [3.777, 3.851, 9.844], [10.025, 4.601, 0.928], [2.039, 10.172, 3.904], [10.565, 10.069, 5.296], [13.643, 9.299, 10.657], [14.294, 11.085, 0.068], [11.224, 8.38, 9.405], [6.218, 6.901, 1.524], [5.571, 10.073, 11.396], [13.289, 14.245, 3.381], [14.054, 13.001, 10.871], [6.821, 2.196, 2.503], [8.432, 8.297, 2.822], [4.61, 4.663, 5.363], [4.049, 10.707, 6.959], [14.64, 6.884, 1.338], [0.891, 3.045, 0.935], [12.15, 11.577, 7.35], [0.422, 8.396, 7.64], [2.143, 10.325, 9.166], [2.853, 0.972, 12.959], [13.709, 0.778, 14.089], [12.509, 10.432, 2.378], [3.203, 1.36, 1.161], [10.558, 3.881, 4.275], [3.071, 14.325, 9.491], [3.702, 8.111, 10.282], [7.404, 7.177, 5.45], [12.184, 4.558, 13.77], [11.004, 6.448, 11.744], [5.954, 10.952, 4.292], [14.497, 3.262, 3.681], [1.494, 6.158, 9.131], [3.684, 11.138, 14.67], [1.484, 7.245, 5.19], [10.927, 2.091, 12.919], [1.574, 9.246, 1.203], [7.774, 5.108, 13.922], [8.801, 7.816, 13.088], [7.072, 6.143, 8.844]], "Te": [[0.545, 12.954, 8.183], [1.355, 11.495, 12.13], [12.672, 8.811, 13.331], [6.565, 13.973, 1.772], [13.644, 4.789, 9.346], [6.585, 13.894, 5.499], [5.303, 3.051, 0.076], [0.566, 13.74, 1.109], [7.352, 4.946, 3.352], [8.019, 0.51, 9.223], [5.708, 5.568, 11.334], [14.141, 11.417, 4.493], [8.071, 12.421, 12.582], [5.921, 9.391, 14.316], [10.471, 11.636, 9.675], [4.946, 1.444, 10.976], [1.883, 1.974, 8.386], [3.768, 12.243, 2.657], [5.7, 11.969, 8.944], [7.897, 8.724, 10.464], [8.049, 9.801, 6.593], [9.731, 5.824, 6.46], [1.933, 3.948, 12.384], [1.826, 4.524, 6.132], [12.28, 1.157, 9.809], [8.789, 1.775, 4.898], [12.568, 3.349, 6.233], [11.099, 12.845, 1.816], [10.645, 7.388, 1.323], [10.335, 10.544, 13.383], [2.198, 8.144, 12.976], [9.452, 1.259, 0.478], [9.623, 4.565, 9.992], [4.521, 13.292, 12.884], [4.805, 7.566, 7.586], [2.371, 5.439, 1.758], [13.654, 7.014, 3.994], [4.767, 8.317, 3.655], [12.106, 13.091, 13.336], [5.949, 3.531, 7.625], [2.835, 13.089, 5.797], [12.275, 2.061, 2.343], [4.35, 2.111, 4.005], [0.886, 0.86, 4.665]]}}, "structure_relaxed_by_dft": {"cubic_cell_side_angstrom": 14.95, "positions_angstrom": {"Sb": [[11.794, 14.252, 6.27], [10.274, 14.283, 11.144], [10.562, 1.683, 7.512], [0.048, 6.816, 11.442], [8.441, 3.149, 12.207], [13.134, 6.881, 7.42], [3.731, 5.786, 13.788], [8.068, 13.097, 7.806], [7.156, 0.118, 14.077], [14.116, 0.656, 7.425], [7.984, 11.229, 2.267], [0.145, 0.948, 11.712], [4.133, 0.439, 7.0], [9.565, 12.561, 4.33], [3.873, 3.773, 10.1], [10.038, 4.776, 1.014], [2.034, 10.409, 3.854], [10.578, 10.094, 5.443], [13.907, 9.454, 10.855], [14.443, 11.387, 14.933], [11.664, 8.577, 9.247], [6.381, 7.111, 1.66], [5.962, 10.213, 11.689], [13.233, 14.636, 3.686], [14.177, 13.226, 11.021], [6.98, 2.269, 2.454], [8.673, 8.488, 2.887], [4.797, 4.596, 5.479], [4.037, 10.923, 7.402], [14.864, 7.014, 1.154], [0.966, 3.203, 0.967], [12.2, 11.088, 7.691], [0.711, 8.363, 7.392], [1.965, 10.445, 9.583], [2.842, 0.914, 13.167], [14.047, 0.657, 14.437], [12.738, 10.766, 2.299], [3.222, 1.42, 1.132], [10.701, 4.009, 4.339], [2.962, 14.55, 9.55], [3.833, 8.401, 10.547], [7.331, 7.422, 5.509], [12.212, 4.61, 14.07], [11.321, 6.487, 12.034], [6.003, 11.089, 4.423], [14.774, 3.295, 3.763], [1.778, 6.359, 9.192], [3.694, 11.248, 14.842], [1.571, 7.086, 4.922], [10.967, 2.135, 13.151], [1.462, 9.485, 1.191], [7.809, 5.244, 14.161], [9.05, 7.864, 13.313], [7.342, 5.895, 8.963]], "Te": [[0.458, 13.178, 8.369], [1.557, 11.918, 12.033], [12.852, 8.906, 13.509], [6.576, 14.375, 1.798], [14.057, 4.921, 9.256], [6.58, 14.242, 5.699], [5.353, 3.059, 0.089], [0.918, 13.769, 0.826], [7.334, 5.125, 3.527], [8.231, 0.55, 9.429], [5.667, 5.627, 11.525], [14.37, 11.748, 4.402], [8.302, 12.666, 12.844], [6.031, 9.602, 14.586], [10.443, 11.689, 9.853], [4.94, 1.346, 11.224], [1.856, 2.011, 8.548], [3.84, 12.368, 2.587], [5.717, 12.278, 9.252], [8.066, 8.598, 10.646], [8.029, 10.089, 6.685], [9.49, 6.223, 6.895], [1.927, 3.931, 12.54], [1.907, 4.47, 6.01], [12.46, 1.216, 9.883], [8.826, 2.035, 5.071], [12.602, 3.522, 6.44], [11.121, 13.091, 1.983], [10.748, 7.555, 1.168], [10.553, 10.707, 13.608], [2.342, 8.28, 13.008], [9.591, 1.296, 0.51], [9.888, 4.553, 10.287], [4.668, 13.501, 13.289], [5.203, 7.399, 7.579], [2.384, 5.664, 1.64], [13.903, 6.871, 3.84], [4.772, 8.539, 3.693], [12.301, 13.373, 13.74], [5.974, 3.322, 7.801], [2.793, 13.02, 5.916], [12.312, 2.266, 2.553], [4.561, 2.126, 4.0], [0.818, 0.816, 4.724]]}}, "run_times": ["melt and quench on a learned NEP in LAMMPS, and an anneal on PET-MAD-S 1.6, 6 runs (98 to 102 atoms): 1,065 to 1,682 s each on 4 vCPUs (AMD EPYC, Intel Xeon).", "r²SCAN+rVV10 relaxation in VASP, 6 runs (98 to 102 atoms): 695 to 2,007 s each on 16 vCPUs (AMD EPYC, Intel Xeon).", "a step, with no result, 4 runs: 113 to 16,824 s each on 16 vCPUs (AMD EPYC, Intel Xeon).", "r²SCAN+rVV10 elastic constants in VASP, 6 runs (98 to 102 atoms): 884 to 3,584 s each on 16 vCPUs (AMD EPYC, Intel Xeon).", "HSE06 levels in VASP, 4 runs (98 to 102 atoms): 160 to 398 s each on 16 vCPUs (AMD EPYC, Intel Xeon).", "r²SCAN optical spectrum in VASP, 4 runs (98 to 102 atoms): 417 to 1,102 s each on 16 vCPUs (AMD EPYC, Intel Xeon)."]}